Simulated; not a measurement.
{"formula": "Sr2Pt7AlAs3", "space_group": "I-4m2", "property": "electric field gradients and quadrupole couplings", "method": {"name": "r²SCAN", "program": "dft", "known_error": "In our tests on 74 crystals, 83 quadrupole couplings of various elements lay typically 10% from the measured ones, and within 25% four times in five, though small ones can be far off."}, "notes": ["The gradients are for atoms at rest. Vzz is the tensor's principal value of largest size. A coupling is the size of eQVzz/h, for the isotope's tabulated quadrupole moment Q (Stone, IAEA, INDC(NDS)-0833, 2021). A site's number counts its element's sites in the structure's order.", "Spin–orbit coupling is left out, which can move the gradients at and beside Pt. In our tests it moved some heavy elements' by next to nothing, and Bi's in Bi₂Se₃ by over half."], "caution": "Some of these results are doubtful; see the notes after them.", "values": {"sites": {"Sr": {"Vzz_1e21_V_per_m2": -2.13, "asymmetry": 0.17, "isotope": "87Sr", "quadrupole_coupling_size_MHz": 15.7, "highest_NQR_line_MHz": 2.61}, "Pt1": {"Vzz_1e21_V_per_m2": null}, "Pt2": {"Vzz_1e21_V_per_m2": null}, "Pt3": {"Vzz_1e21_V_per_m2": null}, "Pt4": {"Vzz_1e21_V_per_m2": null}, "Al": {"Vzz_1e21_V_per_m2": -0.47, "asymmetry": 0.0, "isotope": "27Al", "quadrupole_coupling_size_MHz": 1.67, "highest_NQR_line_MHz": 0.5}, "As1": {"Vzz_1e21_V_per_m2": 2.8, "asymmetry": 0.0, "Vzz_axis": "along c", "isotope": "75As", "quadrupole_coupling_size_MHz": 21.0, "highest_NQR_line_MHz": 10.5}, "As2": {"Vzz_1e21_V_per_m2": -1.37, "asymmetry": 0.64, "Vzz_axis": "at right angles to c", "isotope": "75As", "quadrupole_coupling_size_MHz": 10.3, "highest_NQR_line_MHz": 5.49}}}, "structure": {"cell": {"a": 4.152, "c": 28.026}, "sites": [["Sr", "4e", 0, 0, 0.337], ["Pt", "2a", 0, 0, 0], ["Pt", "4e", 0, 0, 0.2037], ["Pt", "4f", 0, 0.5, 0.0639], ["Pt", "4f", 0, 0.5, 0.566], ["Al", "2b", 0, 0, 0.5], ["As", "2c", 0, 0.5, 0.25], ["As", "4e", 0, 0, 0.1166]], "relaxed_in": "r²SCAN", "starting_structure": "a calculated one, made by putting other elements into a structure from the Materials Project or the Crystallography Open Database and relaxing it with the learned potential PET-OMat"}, "ground_state": {"method": "r²SCAN", "program": "dft", "energy_above_hull_meV_per_atom": 27, "magnetic_order": "none"}, "notes_on_the_results": {"notes": ["In 10²¹ V/m², Vzz comes out as −7.93 (asymmetry 0.00) at Pt1, +40.3 (asymmetry 0.50) at Pt2, −4.3 (asymmetry 0.54) at Pt3 and −5.05 (asymmetry 0.13) at Pt4. That isn't given as a value, since it's what is left of large parts that cancel, on which our codes have disagreed.", "By Löwdin's projections, As1's p orbital along the axis of Vzz holds 1.20 electrons, and the two across it 1.26 each on average; As2's p orbital along the axis of Vzz holds 1.23 electrons, and the two across it 1.20 each on average. These counts move charge from anions to cations, so they compare only between sites with like neighbours, and to about 0.03 electron. In our tests an imbalance of under 0.2 electron followed the gradient poorly.", "At Sr and Al, a coarser mesh of k-points may change the gradient by up to a quarter, or by 0.04 × 10²¹ V/m² where it is small."]}, "run_times": {"this_property": ["r²SCAN single point with electric field gradients (13 atoms, 1,125 k-points): 29 s on 16 vCPUs (AMD EPYC).", "r²SCAN single point with electric field gradients (13 atoms, 400 k-points): 38 s on 4 vCPUs (AMD EPYC).", "r²SCAN single point (13 atoms, 400 k-points): 64 s on 4 vCPUs (AMD EPYC).", "Together these used 15 vCPU-minutes."]}}